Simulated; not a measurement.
{"compound": "Ru(C5Me5)(C11H11)", "formula": "C21H26Ru", "g_per_mol": 379.5, "ligands_with_charges_guessed_from_their_bond_lengths": {"C5Me5": "Cc1c(C)c(C)[c-](C)c1C, bound by 5 C", "C11H11": "Cc1ccc(C)[c-]2cccc12, bound by 5 C"}, "crystal": "The start is a measured structure (at 293 K, Jones et al., 2002, doi:10.1107/S0108270102008090; COD 2012734). As it's used here, it's in P2_1/c and is made of molecules, with 4 C21H26Ru in a primitive cell.", "method": "Plane-wave PAW DFT in VASP 6.6.1, at 520 eV, without spin–orbit coupling. rev-vdW-DF2 relaxed the crystal, with its cell and in its starting symmetry unless a mode at Γ proved clearly unstable, and the free molecule. r²SCAN-D4, r²SCAN+rVV10 and, in all but the dearest crystals, PBE0-D4 are single points on those structures. The compound is taken to stay this crystal and to evaporate whole: melting, other crystal forms, the loss of a ligand and decomposition weren't calculated, so a value doesn't show that it can be sublimed. Each molecule is in a cube that keeps it over 9 Å from its images, with a dipole correction. The crystal's k-mesh is 2×2×1 for its energies, in a primitive cell of 8.5×13.9×14.4 Å, and repeats over at least 10.5 Å for its relaxation. PBE0's exact exchange is cut off at 7 Å in both phases. No larger or smaller molecule was tried in the vapour. Its vibrations weren't calculated, so it has no vapour pressure, and the crystal's stability is untested.", "known_errors": ["In a check against measurements, rev-vdW-DF2 met our marks for enthalpies and temperatures, but missed our mark for changes between like compounds. They're mostly halides, carbonyls, cyclopentadienyls and β-diketonates, with no amide or alkoxide. Some vibrations, single points and gases' shapes were redone after its first scores.", "On 69 measured crystals the enthalpy's mean error was 13% in rev-vdW-DF2, 13% in r²SCAN-D4, 19% in r²SCAN+rVV10 and 11% in PBE0-D4, with biases of +8%, +3%, +17% and +3%. Part of that is the measurements', as two of one compound differ by 13% on average, in the 39 that have several. In rev-vdW-DF2 the change between 92 like pairs was off by 14 kJ/mol (81% of its mean size), with the right sign in 40 of the 53 changes of 10 kJ/mol or more.", "On 29, the kelvins at which a measured pressure is reached were off by 8%, 12%, 8% and 12%, in that order of methods, and the pressures by a mean 1.0, 1.6, 1.0 and 1.7 powers of ten. For the 16 metal-organics, hypothetical packings included, log10 of the calculated pressure over the measured one averaged +1.2, +1.9, +0.1 and +2.4, and 9 M(acac)3's entropies of sublimation were 12 to 20% too high, which r²SCAN+rVV10's high enthalpies offset.", "Hypothetical packings were off by 24% in 25 enthalpies and 15% in 6 temperatures, in rev-vdW-DF2. The worst temperature, ZrBr4's, was off by -44%.", "A second DFT program, our DFT code, repeated 44 early crystals' static energies on the same structures. It differed by a mean 1.5% in r²SCAN+rVV10, but was always lower in rev-vdW-DF2: by 4 to 7% for compounds with carbon, and by up to 18% for halides.", "In small crystals, 680 eV (six tested) or finer grids (five) moved the static energies by 0.6% at most. Another 3 Å on the least vacuum and the mesh's least repeat (eleven) moved them by up to 0.3%, or 2% in SbI3. A larger cell for the vibrations moved six crystals' entropies by up to 1.6%, and their lowest optical modes by up to 7%, but in 39 whose first cell had forces of over 0.04 eV/Å it moved the entropy by up to 6%, and in 17 of those a low mode by 10 to 58%. ", "For a random 30 early molecules of over 35 atoms, a longer search of the gas's shapes, from another seed, gained at most 0.6 kJ/mol (0.3% of the static energy). "], "spin": {"net_unpaired_electrons": "0", "about": "No other spin of the crystal's own molecule was calculated."}, "sublimation": [{"change": "Ru(C5Me5)(C11H11), crystal → Ru(C5Me5)(C11H11), gas", "static_energy_kJ_per_mol": {"rev-vdW-DF2": 122.0, "r²SCAN-D4": 109.3, "r²SCAN+rVV10": 128.2, "PBE0-D4": 103.4, "range": "24.8 kJ/mol, 21% of their mean size"}, "enthalpy_at_298_K_kJ_per_mol_guessed_as_2RT_less": {"rev-vdW-DF2": 117.1, "r²SCAN-D4": 104.4, "r²SCAN+rVV10": 123.2, "PBE0-D4": 98.4, "range": "24.8 kJ/mol, 22% of their mean size"}}], "parts_of_the_first_static_energy_kJ_per_mol": {"parting_the_rigid_molecules_in_rev-vdW-DF2": 125.7, "their_relaxing_in_the_gas_in_rev-vdW-DF2": -3.7, "the_D4_term_of_r²SCAN-D4": 76.5, "the_D4_term_of_PBE0-D4": 123.0}, "in_rev-vdW-DF2": {"mean_bonds_Å": {"measured": {"Ru–C": 2.182}, "relaxed_crystal": {"Ru–C": 2.19}, "gas": {"Ru–C": 2.191}}, "crystal": {"density_g_per_cm3": 1.493, "short_contacts_between_molecules_Å": {"C···H": 2.63, "H···H": 2.22, "C···C": 3.42}, "space_group": "P2_1/c", "hall_symbol": "-P 2ybc", "cell_Å_and_degrees": [8.472, 13.934, 15.895, 90.0, 115.895, 90.0], "fractional_sites": "Ru 0.7888 0.2935 0.7590; C 0.8284 0.0520 0.8903; C 0.7547 0.0170 0.7965; C 0.9348 0.1320 0.9181; C 0.7817 0.0623 0.7267; C 0.0082 0.1710 0.0156; C 0.7039 0.0268 0.6277; C 0.7318 0.5196 0.6885; C 0.4899 0.3605 0.5503; C 0.7838 0.4680 0.8972; C 0.3956 0.2040 0.6743; C 0.5656 0.2746 0.8827; C 0.0483 0.2854 0.7591; C 0.0658 0.2669 0.8517; C 0.9357 0.2134 0.6972; C 0.9694 0.1803 0.8484; C 0.8889 0.1467 0.7521; C 0.6636 0.4328 0.7171; C 0.5527 0.3601 0.6540; C 0.6849 0.4102 0.8104; C 0.5064 0.2921 0.7082; C 0.5875 0.3236 0.8048; H 0.7989 0.0142 0.9421; H 0.6716 0.9530 0.7795; H 0.9508 0.1351 0.0574; H 0.9822 0.2489 0.0140; H 0.1519 0.1623 0.0524; H 0.6183 0.9643 0.6184; H 0.8074 0.0055 0.6066; H 0.6255 0.0834 0.5783; H 0.8425 0.5522 0.7481; H 0.6286 0.5750 0.6586; H 0.7779 0.5023 0.6353; H 0.3739 0.4074 0.5154; H 0.4522 0.2882 0.5204; H 0.5920 0.3872 0.5309; H 0.8508 0.4214 0.9586; H 0.6954 0.5161 0.9121; H 0.8844 0.5131 0.8904; H 0.2688 0.2119 0.6777; H 0.4625 0.1410 0.7173; H 0.3679 0.1876 0.6013; H 0.6532 0.3052 0.9513; H 0.5949 0.1972 0.8848; H 0.4292 0.2812 0.8739; H 0.1083 0.3449 0.7391; H 0.1425 0.3094 0.9139; H 0.8970 0.2083 0.6225"}, "gas": {"Ru(C5Me5)(C11H11)": {"search": "The learned potential OrbMol-v2 relaxed 24 shaken starts, with any groups turned, and no other isomer tried. DFT relaxed the shape that it has in the crystal's start, and the potential's lowest. The first ended lower, by 3.2 kJ/mol. One ring was then turned halfway to its next atom and it was relaxed again, which gained under 0.3 kJ/mol, if anything.", "ligand_atoms_at_bonding_distance": "Ru has 10 C", "dipole_D": 1.5, "structure_Å": "Ru 0.097 -0.170 0.522; C 0.440 2.326 -2.510; C -0.945 2.483 -2.201; C 1.374 1.973 -1.559; C -1.445 2.293 -0.932; C 2.830 1.794 -1.869; C -2.898 2.442 -0.594; C 0.309 -2.623 2.723; C -2.551 -1.894 1.495; C 2.475 -2.463 0.376; C -2.132 -1.240 -1.638; C 0.931 -1.587 -2.320; C 0.606 1.334 2.043; C 1.579 1.380 0.990; C -0.684 1.636 1.493; C 0.902 1.777 -0.222; C -0.510 1.937 0.092; C 0.046 -2.182 1.318; C -1.249 -1.859 0.759; C 1.024 -2.116 0.253; C -1.069 -1.581 -0.644; C 0.337 -1.740 -0.957; H 0.768 2.488 -3.541; H -1.631 2.760 -3.006; H 3.031 1.931 -2.941; H 3.172 0.785 -1.579; H 3.451 2.512 -1.308; H -3.496 2.670 -1.488; H -3.058 3.249 0.142; H -3.294 1.517 -0.140; H 1.326 -2.356 3.045; H 0.206 -3.720 2.819; H -0.397 -2.161 3.428; H -2.994 -2.906 1.473; H -3.283 -1.202 1.052; H -2.425 -1.611 2.551; H 3.082 -1.923 -0.365; H 2.640 -3.544 0.219; H 2.865 -2.210 1.373; H -2.396 -2.118 -2.255; H -1.801 -0.440 -2.320; H -3.051 -0.894 -1.143; H 2.023 -1.469 -2.272; H 0.523 -0.703 -2.837; H 0.718 -2.470 -2.949; H 0.813 1.106 3.087; H 2.646 1.198 1.100; H -1.619 1.681 2.049"}}}, "run_times": ["r²SCAN single point on a molecule, to choose its spin, in VASP (48 atoms): 64 s on 16 vCPUs (Intel Xeon).", "rev-vdW-DF2 relaxation of a crystal and its cell in VASP (192 atoms): 2,181 s on 16 vCPUs (AMD EPYC).", "single points on a crystal, up to r²SCAN+rVV10, in VASP (192 atoms): 800 s on 16 vCPUs (AMD EPYC).", "single points on a crystal, up to PBE0, in VASP (192 atoms): 2,868 s on 16 vCPUs (AMD EPYC).", "rev-vdW-DF2 single point on a molecule in its crystal's shape, in VASP (48 atoms): 133 s on 16 vCPUs (Intel Xeon).", "a search of a molecule's shapes, with the learned potential OrbMol-v2 (48 atoms): 252 s on 8 vCPUs (AMD EPYC).", "rev-vdW-DF2 relaxation of a molecule in VASP, 3 runs (48 atoms): 577 to 1,035 s each on 16 vCPUs (AMD EPYC, Intel Xeon).", "single points on a molecule, up to r²SCAN+rVV10, in VASP (48 atoms): 747 s on 16 vCPUs (Intel Xeon).", "single points on a molecule, up to PBE0, in VASP (48 atoms): 191 s on 16 vCPUs (AMD EPYC)."]}